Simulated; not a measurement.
{"film": "Cu", "face": "Cu(111)", "precursor": "Cu(P(CH3)3)Cp", "co_reactants": ["HCOOH"], "abbreviations": {"CpH": "cyclopentadiene, C5H6", "Cp": "cyclopentadienyl, C5H5"}, "about": "A calculated cycle of thermal atomic layer deposition (ALD), in growth on one face of the film itself, so it says nothing of nucleation on another material. Its values are calculated, and use a measurement only where they say so. The precursor and the process may never have been tried, and volatility wasn't calculated. * marks an adsorbed species, (g) a gas and (s) a solid. Formulas show which atoms are joined, and no multiple bonds.", "caveat": "In rev-vdW-DF2's tests of this slab with Cl, CO and an adatom, a finer k-mesh than the energies' moved an energy of adsorption by up to 0.02 eV (1.4%), a wider cell (where the site was the same) by 0.03 eV (2.2%), and more held layers by 0.04 eV (3.0%), where the percentages are of those energies' mean size.", "series": ["Thermal ALD on Cu(111) with HCOOH, in which the metal's precursor changes", "Thermal ALD on Cu(111) from Cu(P(CH3)3)Cp, in which the co-reactant changes", "Thermal ALD from Cu(P(CH3)3)Cp and HCOOH, in which the film or its face changes"], "conditions": "Cu(P(CH3)3)Cp at 10 Pa for 2 s, then HCOOH at 100 Pa for 10 s, each followed by 5 s in vacuum.", "method": {"slab": "The slab was cut from the crystal at rev-vdW-DF2's lattice (a = 3.608 Å), and is 6.2 Å thick, with its lowest 50% of atoms held.", "dft": "Plane-wave PAW DFT in our DFT code. Each adsorbed fragment and each step was calculated alone on a slab about 11 to 14 Å wide. Learned potentials proposed poses and paths, and rev-vdW-DF2 gave the structures and the adsorbates' harmonic vibrations. r²SCAN+rVV10, optB88-vdW and RPBE are single points on those. optB88-vdW is close kin to rev-vdW-DF2, so their agreement shows little. RPBE has no dispersion, and can leave a molecule unbound on those structures, which acts as a false barrier to its landing, so its kinetics means little for bulky precursors.", "network": "The steps were listed by rule: the loss of each ligand, the scissions of small fragments, chosen transfers of H and of ligands, and the ways to volatile products. A step outside that list may be faster. A metal complex or silane that any of our cycles doses is taken only in the pose in which it lands, even where a step makes it on the face. Some have a form that is lower by 0.2 to about 2 eV, so such a step can be far too slow. A larger ligand breaks down only by the one or two routes that a rough search with the learned potential PET-MAD found easiest, and takes H in one order. That choice matters: for one Ru precursor, adding other cycles' carbon fragments cut the growth 7 to 600 times, and the precursor's own deposition thousands of times.", "rates": "Harmonic transition-state theory, on the adsorbates' own modes less a saddle's lowest, with those under 50 cm⁻¹ raised to that, and ideal gases with their full entropy. There's no tunnelling, and equivalent paths count once. Diffusion and a molecule's landing in its adsorbed state are assumed to have no barrier. An atom joins or leaves a solid, with no barrier, as a bare adatom. On a flat face a lone one usually lies well above the solid, so the last ligand may leave more easily at a real step or island. A metal atom can also do so with one of the face's O, as at a kink, and in a further run with one halogen. Either can give etching, which may or may not be real. Where DFT's layers of a compound film's own elements, or of Al or Zn, gather into islands, atoms also pass straight between those and the solids, which can speed etching as well as growth, though a step's values are a lone adatom's. Other atoms first have to leave theirs.", "simulation": "Our own mean-field rate equations, with 15 sites a nm² and nothing fitted to measurements, ran from the clean face for up to 100 cycles. Residues can go on building up for thousands, so even a growth that isn't marked as still changing may later fall, or stop. By-products never return, one with a metal, Si or B but no C or H leaves no faster than its vapour pressure in that functional allows (where it isn't also a reactant, and the calculated solids and 100 Pa of O2 can make it up; RPBE's is often many powers of ten above the others', and can give false etching), and the face keeps its structure. In a cycle, residues stay on top and block the face, and a solid that their chemical potentials favour is only noted. The precursor was also run by itself, on the steps that all its cycles on this face share, and once more with its metal's carbides, nitrides, oxides and phosphides free to grow and one atomic layer of the film within reach. Any carbon of its own can also become graphite, with no barrier, in a third such run, and in no other. In those three its own O, and its N except on a nitride, are crowded as its other fragments are. No other solid has a surface of its own, so the model can miss the growth of an oxide that ends a real window. The cycles ended sooner only where they repeated exactly, or were very slow to integrate. Any others are marked as still changing if their deposit varied by over 5% plus 0.005 atoms a nm² in the last 30, unless they swing. A swing's mean can depend on the time steps. Bare foreign adatoms that are under 1e-20 a site name no solid, unless the face also holds islands of them, or bare carbon chains.", "crowding": "A fragment's binding weakens as in DFT's layers of it, or of one with the same two or more atoms other than H, and steeply beyond the densest, which a small cell can make too sharp for a large ligand. Any other, and NH3, is raised by the layer's spreading pressure times its van der Waals footprint, and if it's volatile by at most its binding. Any attraction in DFT's layers is left out, unless single atoms gather into islands. A gas with a calculated vapour pressure counts as volatile above 1e-4 Pa, a sharp switch that can itself start or stop the growth. Only this cycle's own layers lend their curves, so another cycle on this face may crowd the same fragment differently. A molecule that may lie on top of the layer takes almost no room, so one that evaporates slowly can pile up past a layer. A metal complex's saddle is raised as its reactants are, and any other by the mean of its two sides. There are no hydrogen bonds between unlike species, so NH3 and H2O are hindered too much. In 5678 of our rev-vdW-DF2 calculations of a fragment or a saddle in a layer of another, made after this rule was chosen, the mean rise was 0.52 eV, and 0.80 eV by this rule, whose mean error was 0.50 eV (77% of the rises' mean size). 40% of those layers were of O, CO, Cl or F, and 75% on pure metals. A full layer can jam, since a step's products need their whole size in it, which can give a false lack of growth. Growth can be very sensitive to those sizes: making one residue 7% smaller cut one cycle's a hundredfold, and giving fragments that differ only in H their own sizes, in place of one, moved some onsets by over 200 K, in several functionals alike. The model also assumes that H crowds only H, that bare metal atoms crowd only each other, that a co-reactant's own O, N, halogen, Si, B, Al or Zn species crowd only each other (but for O beside a halide or oxide precursor), and that all the rest crowd each other. In DFT's layers those groups do crowd each other. The assumption stands in for a real layer's defects and for reactions on top of it, so the groups' amounts can add up to more than a real face holds. One further run has a single group. Where a layer was calculated in two cells, and its lone fragment binds more strongly in the wider one than in the narrower, that gain is left out, as is any smaller repulsion."}, "checks_against_measurements": ["This model missed our pass mark against published processes (70% of each outcome right, and temperatures within 50 K, better than guessing their median and 75% in order). So did an earlier version, whose cases guided its changes. It ran at its own doses, on flat faces, and is fitted to no case, but wasn't built blind to any. Growth counted, self-limited or not, at any temperature that the paper tried, unless one foreign solid stayed favoured. The figures are rev-vdW-DF2's. Its new cases are too few for a pass. Of 6 processes that grew the metal, it grew it in 3, but all of those are just old cases with one more dose. In 6 that grew an oxide or a nitride, it grew no metal, but nothing else either. For 7 precursors, its temperatures of decomposition were a mean 219 K from the published ones (42% of the absolute temperature; +162 K with its sign), or 120 K (23%; +40 K) if their carbon can become graphite, against 85 K for guessing their median. Many of the published ones are only upper bounds, and one is disputed. On the old cases, which are no test of the changes, it grew the metal in 19 of the 24 that did (RPBE in 4, and rev-vdW-DF2 in 2 if every adsorbate crowds every other), and wrongly in 3 of the 11 that didn't. It was off by 78 K (16%; +58 K) in 18 lowest reported temperatures of growth, against 47 K for guessing, and by 267 K (50%; +255 K) in 8 of decomposition, or 126 K (24%; +37 K) with graphite, against 86 K. Temperatures outside 50 to 650 °C count as those ends, and without graphite 9 of the 15 precursors didn't decompose below 650 °C. Most of the processes that grew the metal burn the ligands of Ru, Rh or Ir, and none confirms the model's growth from a chloride, or of a silicide or an aluminide.", "The model also missed our pass mark on published processes for Co, Cu, Ni, Pt, W and four nitrides, with no silicide or aluminide among them. They were listed beforehand, but the model was then changed after runs on closely related cycles, and a few weren't calculated. In rev-vdW-DF2 it grew the metal in 13 of 15 that did (7 if every adsorbate crowds every other, and 4 in RPBE), though two of those were only a Cu precursor's own decomposition. The count stayed at 13 until more of nitrogen's steps were added, which made it 14, but that came after these results had been seen, so the gain is no test. It grew the metal in just 2 of 12 more that had been set aside as poorer tests. It grew a conducting nitride in 2 of 10 that did, and only from 450 °C. Of 28 that gave an oxide, another nitride or nothing, it wrongly grew the conductor in 11 (4 with that crowding), and nothing in 14. With O₂ or O₃ as the only co-reactant, all 12 processes of Co, Cu, Ni and W really gave oxides, but it gave the metal in 7. It was off by a mean 122 K (23% of the absolute temperature; +89 K with its sign) in 11 lowest reported temperatures of growth, most of all on the nitrides, against 79 K for guessing their median. In 11 temperatures of decomposition, many only bounds and none on Cu or Ni, it was off by 264 K (51%; +264 K), or 135 K (26%; +84 K) with graphite, against 66 K. Those figures count as 650 °C the 2 that didn't grow below that, and the 7 that didn't decompose (1 with graphite).", "Against the tabulated enthalpies of 26 whole reactions of 12 precursors (halides, carbonyls and RuO₄), for each molecule of precursor, the mean absolute error was 1.57 eV (47% of the mean size) in rev-vdW-DF2, 1.59 (47%) in r²SCAN+rVV10, 1.94 (57%) in optB88-vdW and 1.76 (52%) in RPBE. Every one was too far uphill in every method, so the methods' spread doesn't show this error. VASP repeated three of them in all but RPBE, and was a further 0.05 to 0.36 eV uphill (2% to 13% of the error). In rev-vdW-DF2, 93 differences between them of over 0.3 eV (5.1 on average) were 15% off, and 95% had the right sign. So rev-vdW-DF2 missed our pass mark (0.5 eV and 15%). For 3 that burn two precursors' ligands, the mean absolute error was 5.53 eV (8.9% of the mean size) in rev-vdW-DF2, 4.46 (7.1%) in r²SCAN+rVV10, 5.67 (9.1%) in optB88-vdW and 4.88 (7.8%) in RPBE. So rev-vdW-DF2 missed our pass mark (the same).", "Against 15 barriers of small molecules on Ru, Rh, Ir and NiAl, derived from measurements (three are those of functionals that match molecular beams, one of them RPBE), the mean absolute error was 0.41 eV (46% of the mean size) in rev-vdW-DF2, 0.50 (55%) in r²SCAN+rVV10, 0.35 (39%) in optB88-vdW and 0.16 (18%) in RPBE. On average rev-vdW-DF2 put the 7 from the gas 0.56 eV (77%) too low, the 5 splittings on the surface 0.29 eV (31%) too low and the 3 recombinations 0.28 eV (22%) too high. In rev-vdW-DF2, 29 differences between them of over 0.2 eV (0.87 on average) were 58% off, and 86% had the right sign. So rev-vdW-DF2 missed our pass mark (0.2 eV and 25%, with differences under 50% off and 85% right in sign). RPBE met it. Trends between faces are barely tested. No measured case had a halogen, a precursor or a large ligand, or was on Mo or a silicide.", "Against 9 binding energies of H, O and small molecules on Ru, Rh and Ir, derived from measurements, the mean absolute error was 0.33 eV (29% of the mean size) in rev-vdW-DF2, 0.49 (43%) in r²SCAN+rVV10, 0.33 (29%) in optB88-vdW and 0.29 (25%) in RPBE. In rev-vdW-DF2, all of them were too strong. RPBE's error is mostly that of NH₃ and two alkanes, which it binds too weakly or not at all. In rev-vdW-DF2, 7 differences between them of over 0.2 eV (0.61 on average) were 25% off, and 100% had the right sign. So rev-vdW-DF2 missed our pass mark (0.2 eV and 25%, with differences under 50% off and 85% right in sign). Trends between faces are barely tested. No measured case had a halogen, a precursor or a large ligand, or was on Mo or a compound."], "this_network": {"fragments": 72, "steps": {"with a saddle": 105, "with no saddle on their lowest proposed path": 1, "with an estimated top": 3}, "layers": 15}, "how_steps_are_given": "Each functional's list is the reaction energy and the barrier (electronic, in eV), and log10 of the rate constant per second at 200, 300 and 400 °C. All are for the bare face, and count from reactants that lie apart, so crowding changes them. A rate is the constant times each reactant's coverage, and a landing's is for one site at its dose's pressure. The bonds and the prefactor are rev-vdW-DF2's, and the prefactor goes with the electronic barrier at 300 °C. The lists of fastest steps rank only scissions, chosen transfers and desorption, and not additions or most other reverse steps, which may be faster.", "cycle": {"simulation": "rev-vdW-DF2's at 275 °C", "outcome": "self-limited growth", "its last cycle's balance for each Cu atom, to two figures, without traces but with side reactions, which an endless supply of gas can make huge": "Cu(P(CH3)3)Cp(g) + 1200 HCOOH(g) → Cu(s) + CpH(g) + P(CH3)3(g) + 1200 CO2(g) + 1200 H2(g)", "route": "One closed route along that cycle's net flows, for one unit of Cu. Others run beside it, so its net reaction needn't be the balance.", "net": {"reaction": "Cu(P(CH3)3)Cp(g) + 1/2 HCOOH(g) → Cu(s) + CpH(g) + P(CH3)3(g) + 1/2 CO2(g)", "agreement": "The functionals agree on the sign at 300 °C, where they differ by up to 0.15 eV, or 13% of its mean size.", "by_other_methods": {"about": "Enthalpy at 298 K, partly from measurement. The gases and the solid's free atoms are in each method, in Gaussians, with rev-vdW-DF2's vibrations. The atoms condense by their elements' measured enthalpies of sublimation (CRC Handbook, 2000), and a compound forms from its elements in rev-vdW-DF2. It has no spin–orbit coupling, whose lowering of a heavy atom would put deposition further downhill. No rate or simulation uses it. Against the tabulated enthalpies of 12 reductions of gaseous halides and oxides by H₂, the mean absolute error was 0.46 eV (20% of the mean size) in ωB97M-V, 0.55 (23%) in ωB97M(2) and 0.35 (15%) in CCSD(T). So ωB97M-V missed our pass mark (0.5 eV and 15%). On the 26 reactions by which the slabs' methods were checked, the mean absolute error was 0.72 eV (21% of the mean size) in ωB97M-V, 0.85 (25%) in ωB97M(2) and 0.32 (9.4%) in CCSD(T). On the 3 that burn ligands, the mean absolute error was 1.68 eV (2.7% of the mean size) in ωB97M-V, 1.68 (2.7%) in ωB97M(2) and 0.32 (2.1%) in CCSD(T) (on the 1 that gave a value). No scored case had Rh or Ir.", "enthalpy_at_25_°C_eV": {"CCSD(T)": 0.19, "ωB97M-V": -0.28, "ωB97M(2)": 0.21}}}, "doses": [{"dose": "Cu(P(CH3)3)Cp", "sum": "Cu(P(CH3)3)Cp(g) → Cu(s) + P(CH3)3(g) + (Cp)*", "steps": [{"step": "Cu(P(CH3)3)Cp(g) → Cu(P(CH3)3)(Cp)*", "rev-vdW-DF2": [-1.71, 0.0, 3.8, 3.7, 3.7], "r²SCAN+rVV10": [-2.17, 0.0, 3.8, 3.7, 3.7], "optB88-vdW": [-1.86, 0.0, 3.8, 3.7, 3.7], "RPBE": [0.12, 0.12, -2.1, -1.7, -1.4]}, {"step": "Cu(P(CH3)3)(Cp)* → Cu(P(CH3)3)* + (Cp)*", "note": "Its lowest proposed path had no saddle. Any further barrier is the height of a pose on that path over the lowest one.", "rev-vdW-DF2": [-0.26, 0.03, 11.6, 11.7, 11.7], "r²SCAN+rVV10": [-0.29, 0.0, 12.2, 12.2, 12.1], "optB88-vdW": [-0.21, 0.09, 11.0, 11.2, 11.3], "RPBE": [-0.36, 0.08, 11.2, 11.3, 11.4], "log10_prefactor": 12.0}, {"step": "Cu(P(CH3)3)* → Cu* + P(CH3)3*", "rev-vdW-DF2": [0.17, 0.7, 5.1, 6.4, 7.3], "r²SCAN+rVV10": [0.14, 0.63, 5.8, 6.9, 7.7], "optB88-vdW": [0.17, 0.71, 5.0, 6.3, 7.2], "RPBE": [0.54, 1.05, 1.4, 3.3, 4.6], "bonds_at_the_saddle": "Cu–P 2.43 Å", "log10_prefactor": 12.5}, {"step": "P(CH3)3* → P(CH3)3(g)", "rev-vdW-DF2": [1.46, 1.46, 1.7, 4.2, 6.0], "r²SCAN+rVV10": [1.77, 1.77, -1.5, 1.5, 3.7], "optB88-vdW": [1.51, 1.51, 1.2, 3.8, 5.6], "RPBE": [0.48, 0.48, 12.2, 12.8, 13.1], "log10_prefactor": 17.1}, {"step": "Cu* → Cu(s)"}]}, {"dose": "HCOOH", "sum": "(Cp)* + 1/2 HCOOH(g) → CpH(g) + 1/2 CO2(g)", "steps": [{"step": "HCOOH(g) → HCOOH*", "times": "1/2", "rev-vdW-DF2": [-0.42, 0.0, 5.1, 5.0, 5.0], "r²SCAN+rVV10": [-0.62, 0.0, 5.1, 5.0, 5.0], "optB88-vdW": [-0.47, 0.0, 5.1, 5.0, 5.0], "RPBE": [0.11, 0.11, 0.5, 0.9, 1.2]}, {"step": "HCOOH* → HCOO* + H*", "times": "1/2", "rev-vdW-DF2": [-0.37, 0.62, 8.1, 9.0, 9.6], "r²SCAN+rVV10": [-0.61, 0.58, 8.5, 9.3, 9.8], "optB88-vdW": [-0.38, 0.63, 8.0, 8.9, 9.5], "RPBE": [-0.16, 0.73, 6.9, 8.0, 8.7], "bonds_at_the_saddle": "O–H 1.53 Å", "log10_prefactor": 14.4}, {"step": "HCOO* → CO2* + H*", "times": "1/2", "rev-vdW-DF2": [0.26, 1.09, 3.5, 5.3, 6.6], "r²SCAN+rVV10": [0.37, 1.17, 2.7, 4.6, 6.0], "optB88-vdW": [0.3, 1.14, 3.0, 4.9, 6.2], "RPBE": [-0.15, 0.97, 4.9, 6.4, 7.6], "bonds_at_the_saddle": "C–H 1.47 Å", "log10_prefactor": 15.0}, {"step": "(Cp)* + H* → CpH*", "rev-vdW-DF2": [0.39, 1.02, 2.5, 4.4, 5.7], "r²SCAN+rVV10": [0.57, 1.14, 1.2, 3.3, 4.8], "optB88-vdW": [0.33, 1.05, 2.2, 4.1, 5.5], "RPBE": [0.25, 1.02, 2.5, 4.4, 5.7], "bonds_at_the_saddle": "C–H 1.50 Å", "log10_prefactor": 13.3}, {"step": "CpH* → CpH(g)", "rev-vdW-DF2": [0.61, 0.61, 10.7, 11.7, 12.4], "r²SCAN+rVV10": [0.98, 0.98, 6.8, 8.4, 9.6], "optB88-vdW": [0.6, 0.6, 10.9, 11.8, 12.5], "RPBE": [-0.63, 0.0, 13.0, 13.1, 13.1], "log10_prefactor": 17.1}, {"step": "CO2* → CO2(g)", "times": "1/2", "rev-vdW-DF2": [0.14, 0.14, 12.6, 12.7, 12.8], "r²SCAN+rVV10": [0.21, 0.21, 11.9, 12.1, 12.2], "optB88-vdW": [0.19, 0.19, 12.1, 12.3, 12.4], "RPBE": [-0.08, 0.0, 13.0, 13.1, 13.1], "log10_prefactor": 14.0}]}]}, "competing_reactions": {"fastest_steps_of_each_reactant_and_ligand": {"Cu(P(CH3)3)(Cp)*": [{"step": "Cu(P(CH3)3)(Cp)* → Cu(P(CH3)3)* + (Cp)*", "values": "as above"}, {"step": "Cu(P(CH3)3)(Cp)* → Cu(Cp)* + P(CH3)3*", "rev-vdW-DF2": [-0.28, 0.41, 7.3, 8.1, 8.7], "r²SCAN+rVV10": [-0.3, 0.43, 7.0, 7.9, 8.4], "optB88-vdW": [-0.25, 0.4, 7.4, 8.2, 8.7], "RPBE": [-0.58, 0.52, 6.2, 7.1, 7.8], "bonds_at_the_saddle": "Cu–P 2.50 Å", "log10_prefactor": 11.7}, {"step": "Cu(P(CH3)3)(Cp)* + H* → Cu(P(CH3)3)* + CpH*", "note": "Its top isn't a converged saddle, but is held where a learned potential's was.", "rev-vdW-DF2": [0.13, 0.69, 6.2, 7.5, 8.4], "r²SCAN+rVV10": [0.29, 0.81, 4.9, 6.4, 7.5], "optB88-vdW": [0.13, 0.73, 5.8, 7.2, 8.1], "RPBE": [-0.1, 0.68, 6.4, 7.6, 8.5], "log10_prefactor": 13.6}, {"step": "Cu(P(CH3)3)(Cp)* → Cu(P(CH3)3)Cp(g)", "rev-vdW-DF2": [1.71, 1.71, -0.7, 2.4, 4.6], "r²SCAN+rVV10": [2.17, 2.17, -5.5, -1.6, 1.2], "optB88-vdW": [1.86, 1.86, -2.2, 1.1, 3.5], "RPBE": [-0.12, 0.0, 13.0, 13.1, 13.1], "log10_prefactor": 17.5}], "HCOOH*": [{"step": "HCOOH* → HCOOH(g)", "rev-vdW-DF2": [0.42, 0.42, 11.9, 12.5, 12.9], "r²SCAN+rVV10": [0.62, 0.62, 9.8, 10.8, 11.5], "optB88-vdW": [0.47, 0.47, 11.4, 12.1, 12.6], "RPBE": [-0.11, 0.0, 13.0, 13.1, 13.1], "log10_prefactor": 16.2}, {"step": "HCOOH* → HCOO* + H*", "values": "as above"}, {"step": "HCOOH* → COOH* + H*", "rev-vdW-DF2": [0.39, 1.16, 1.6, 3.5, 4.8], "r²SCAN+rVV10": [0.19, 1.05, 2.7, 4.4, 5.6], "optB88-vdW": [0.45, 1.25, 0.7, 2.7, 4.2], "RPBE": [0.58, 1.36, -0.6, 1.7, 3.3], "bonds_at_the_saddle": "C–H 1.50 Å", "log10_prefactor": 13.7}], "P(CH3)3*": [{"step": "P(CH3)3* → P(CH3)3(g)", "values": "as above"}, {"step": "P(CH3)3* → P(CH3)2* + CH3*", "rev-vdW-DF2": [0.85, 1.66, -4.4, -1.4, 0.7], "r²SCAN+rVV10": [0.63, 1.66, -4.4, -1.4, 0.8], "optB88-vdW": [0.95, 1.71, -4.9, -1.8, 0.4], "RPBE": [1.01, 1.84, -6.2, -2.9, -0.5], "bonds_at_the_saddle": "C–P 2.58 Å", "log10_prefactor": 13.3}], "(Cp)*": [{"step": "(Cp)* → cyclo[CCHCHCHCH]* + H*", "rev-vdW-DF2": [1.16, 1.86, -5.2, -2.1, 0.2], "r²SCAN+rVV10": [1.08, 1.89, -5.5, -2.3, 0.0], "optB88-vdW": [1.2, 1.93, -5.9, -2.6, -0.3], "RPBE": [1.2, 1.89, -5.5, -2.3, 0.0], "bonds_at_the_saddle": "C–H 1.81 Å", "log10_prefactor": 14.3}, {"step": "(Cp)* → CHCHCHCHCH*", "rev-vdW-DF2": [1.5, 1.93, -7.5, -4.0, -1.6], "r²SCAN+rVV10": [1.31, 1.86, -6.7, -3.4, -1.1], "optB88-vdW": [1.56, 2.01, -8.3, -4.7, -2.2], "RPBE": [1.61, 2.07, -9.0, -5.3, -2.7], "bonds_at_the_saddle": "C–C 2.40 Å", "log10_prefactor": 12.9}]}, "the_precursor_alone": {"about": "One dose and purge of the precursor on the clean face at 400 °C, in rev-vdW-DF2's simulation.", "gases_given_off_less_taken_up_per_nm2": {"Cu(P(CH3)3)Cp(g)": -4.4, "P(CH3)3(g)": 4.4, "CpH(g)": 1.5, "C2H2(g)": 0.018}, "left_on_each_nm2": {"(Cp)*": 1.7, "cyclo[CCHCHCHCH]*": 0.53, "Cu(cyclo[CCHCHCHCH])*": 0.43, "CHCCHCHC*": 0.19, "C2*": 0.088}, "one_of_its_routes": "Cu(P(CH3)3)Cp(g) → Cu(s) + P(CH3)3(g) + (Cp)*", "steps": [{"step": "Cu(P(CH3)3)Cp(g) → Cu(P(CH3)3)(Cp)*", "values": "as above"}, {"step": "Cu(P(CH3)3)(Cp)* → Cu(P(CH3)3)* + (Cp)*", "values": "as above"}, {"step": "Cu(P(CH3)3)* → Cu* + P(CH3)3*", "values": "as above"}, {"step": "P(CH3)3* → P(CH3)3(g)", "values": "as above"}, {"step": "Cu* → Cu(s)", "values": "as above"}]}, "by_thermodynamics": {"about": "Each reactant's most favourable overall reaction by itself or with the film, whatever its rate, among the calculated solids and this network's gases, by rev-vdW-DF2's free energy at 300 °C.", "Cu(P(CH3)3)Cp": {"reaction": "2 Cu(s) + Cu(P(CH3)3)Cp(g) → Cu3P(s) + 9/2 C(s) + 7/2 CH4(g)", "agreement": "The functionals agree on the sign at 300 °C, where they differ by up to 0.92 eV, or 18% of its mean size."}, "HCOOH": {"reaction": "HCOOH(g) → 3/4 CO2(g) + 1/4 CH4(g) + 1/2 H2O(g)", "agreement": "The functionals agree on the sign at 300 °C, where they differ by up to 0.14 eV, or 16% of its mean size."}}, "decomposition_in_the_gas": {"method": "Single points in Gaussian bases in our DFT code, on PBE0-D3(BJ) structures, for the single steps that a search with the learned potential OrbMol-v2 found likeliest. Saddles have transition-state theory's rates, and bonds that break without one a ceiling, from rejoining at every collision. The rates are for 10 Pa of the vapour in 100 Pa of N2, and are forward ones alone, so less is lost where the products rejoin. Surfaces, chains and routes of several steps aren't counted, and can be far faster. Against 5 measured rates of silanes' and aluminium alkyls' eliminations at high pressure, the rates were off by a mean factor of 18.1 in ωB97M-V, 19.8 in PBE0-D3(BJ) and 86.0 in r²SCAN-D4. As free-energy barriers, in ωB97M-V, 8 differences between them of over 0.2 eV (0.68 on average) were 29% off, and 100% had the right sign. So ωB97M-V missed our pass mark (tenfold, with differences under 50% off and 85% right in sign). No transition metal's rate was checked, nor the slowing at low pressure. These rates aren't in the simulation.", "Cu(P(CH3)3)Cp": {"fastest_at_400_°C": "Cu(P(CH3)3)Cp → CuCp + P(CH3)3", "doubts": ["Some of these results are doubtful; see the notes after them."], "log10 of a ceiling on the calculated channels' forward rate per second at 200, 300 and 400 °C": {"ωB97M-V": [-5.2, -1.2, 1.6], "PBE0-D3(BJ)": [-7.0, -2.7, 0.3], "r²SCAN-D4": [-10.7, -5.7, -2.3], "ωB97M(2)": [-9.4, -4.7, -1.4], "CCSD(T)": [-8.1, -3.6, -0.4]}, "notes_on_the_results": {"doubts": ["ωB97M-V's energy of Cu(P(CH3)3)Cp → CuCp + P(CH3)3 is 26 kJ/mol below CCSD(T)'s 240 (both electronic), so the main value is unsure."]}}, "HCOOH": {"fastest_at_400_°C": "HCOOH → H2O + CO", "log10 of the calculated channels' forward rate per second at 200, 300 and 400 °C": {"ωB97M-V": [-18.4, -13.1, -9.4], "PBE0-D3(BJ)": [-18.0, -12.8, -9.1], "r²SCAN-D4": [-16.7, -11.7, -8.2], "ωB97M(2)": [-18.3, -13.0, -9.3], "CCSD(T)": [-18.4, -13.1, -9.3]}}}}, "simulated_growth": {"about": "Simulated every 25 °C. Growth is the metal's atoms a nm² in the last cycle, and counts from 0.15. It's unlimited, as in chemical vapour deposition, if it's over 30 or if a dose of the precursor by itself still deposits over a quarter as much after 200 to 1,900 s of it, on the shared steps, which lack any traps or routes that this cycle's add. That deposit may then still be changing, by tenfold or more. What one reactant deposits otherwise is named at about that share, and etching is a net loss of the metal. Such rates assume an endless supply of gas. Self-limited growth needn't be saturated, since the cycle may clear the residues that stop a reactant by itself. A window is where growth is self-limited, the metal's share of the deposit is within 9 at.% of the film's, the precursor doesn't go on depositing with its residues, and no foreign solid is named. One is named only if it's favoured at the end of every dose (in unlimited growth, of the precursor's), among the elements and the incomplete set of compounds, nearly all binary, that were calculated. The face also has to hold over one atom a nm² of each of its foreign elements, even if only in whole ligands, so a solid may be favoured within a window too. Of several, the one that gains most for each of its atoms is named, though another may be more stable. All four functionals put every checked deposition from a halide, a carbonyl or RuO4 too far uphill, by about half of its enthalpy's mean size, so a lack of growth, or etching, may be false even where they agree.", "doubt": "As the precursor lands, a ligand already lets go of much of its hold on the metal, so its binding includes that, and its first barriers aren't those of the whole molecule. Whether a search finds such a form is partly chance, and can make similar precursors' binding differ by over 2 eV. The precursor's carbon has no sink in the model's main runs, so any that stays shuts the face, and limits the growth by assumption. A lack of deposition by the precursor alone, or a window's upper end, is therefore no sign that it's stable. In the other limit, if its carbon can also become graphite with no barrier, which may be too easy, the precursor alone first goes on depositing at 400 °C in rev-vdW-DF2. Only bare C atoms and chains become graphite, so any other fragments can jam the face, and delay that by over 100 K.", "rev-vdW-DF2": {"outcomes": {"50 to 125 °C": "no growth of Cu", "150 to 650 °C": "self-limited growth"}, "°C": [100, 150, 200, 250, 300, 350, 400], "Cu in a cycle": [0.017, 1.8, 3.2, 3.2, 3.2, 3.5, 4.4], "Cu from the precursor alone, with no sink for its carbon": [0, 0, 0, 0, 0.016, 0.029, 0.028], "Cu from the precursor alone, if its residues can form solids, and its carbon graphite, with no barrier": [0, 0, 0, 0, 0.016, 0.028, 0.22], "C left in broken ligands by its first dose": [0, 0, 0, 0.043, 0.81, 3.0, 6.0], "at_125_°C_where_the_cycles_give_no_growth": {"left_on_each_nm2": {"(Cp)*": 3.1}, "most_limiting_step": "HCOOH* → HCOO* + H*, in the dose and purge of HCOOH. Its barrier on the bare face is 0.62 eV. Made ten times faster both ways, it raises the growth a few cycles later from 0.069 to 2.9, the most of 7 tried that pile up no residue. Over the last 20 of 200 more cycles the mean growth is 2.9 with that haste, and 0.069 without."}}, "r²SCAN+rVV10": {"outcomes": {"50 to 650 °C": "self-limited growth"}, "°C": [100, 150, 200, 250, 300, 350, 400], "Cu in a cycle": [0.77, 2.9, 3.3, 3.3, 3.3, 3.7, 4.8], "Cu from the precursor alone, with no sink for its carbon": [0, 0, 0, 0, 0.015, 0.024, 0.027], "Cu from the precursor alone, if its residues can form solids, and its carbon graphite, with no barrier": [0, 0, 0, 0, 0.016, 0.02, 0.65], "C left in broken ligands by its first dose": [0, 0, 0, 0.035, 0.71, 2.8, 5.6]}, "optB88-vdW": {"outcomes": {"50 to 100 °C": "no growth of Cu", "125 to 650 °C": "self-limited growth"}, "°C": [100, 150, 200, 250, 300, 350, 400], "Cu in a cycle": [0.066, 3.2, 3.3, 3.3, 3.4, 3.6, 4.3], "Cu from the precursor alone, with no sink for its carbon": [0, 0, 0, 0, 0.0084, 0.028, 0.026], "Cu from the precursor alone, if its residues can form solids, and its carbon graphite, with no barrier": [0, 0, 0, 0, 0.0084, 0.024, 0.15], "C left in broken ligands by its first dose": [0, 0, 0, 0.014, 0.3, 2.2, 5.8], "at_100_°C_where_the_cycles_give_no_growth": {"left_on_each_nm2": {"(Cp)*": 3.3}, "most_limiting_step": "HCOOH* → HCOO* + H*, in the dose and purge of HCOOH. Its barrier on the bare face is 0.63 eV. Made ten times faster both ways, it raises the growth a few cycles later from 0.066 to 0.91, the most of 7 tried that pile up no residue. Over the last 20 of 200 more cycles the mean growth is 0.91 with that haste, and 0.066 without."}}, "RPBE": {"outcomes": {"50 to 650 °C": "no growth of Cu"}, "°C": [100, 150, 200, 250, 300, 350, 400], "Cu in a cycle": [0, 0, 0, 0, 0, 0, 0.0098], "Cu from the precursor alone, with no sink for its carbon": [0, 0, 0, 0, 0, 0, 0], "Cu from the precursor alone, if its residues can form solids, and its carbon graphite, with no barrier": [0, 0, 0, 0, 0, 0, 0], "C left in broken ligands by its first dose": [0, 0, 0, 0, 0, 0, 0], "at_400_°C_where_the_cycles_give_no_growth": {"left_on_each_nm2": {}, "most_limiting_step": "Cu(P(CH3)3)* → Cu* + P(CH3)3*, in the dose and purge of Cu(P(CH3)3)Cp. Its barrier on the bare face is 1.05 eV. Made ten times faster both ways, it raises the growth a few cycles later from 0.0098 to 0.017, the most of 10 tried that pile up no residue. Over the last 20 of 200 more cycles the mean growth is 0.017 with that haste, and 0.0098 without. It makes a bare adatom, which real growth may not need."}}, "rev-vdW-DF2, if every adsorbate crowds every other": {"50 to 200 °C": "no growth of Cu", "225 °C": "self-limited growth, with solid C favoured", "250 to 650 °C": "self-limited growth"}}, "one_simulated_cycle": {"about": "Cycle 20 of rev-vdW-DF2's simulation at 275 °C, on each nm². Only the largest amounts are given.", "doses": [{"dose": "Cu(P(CH3)3)Cp", "gases_given_off_less_taken_up": {"Cu(P(CH3)3)Cp(g)": -3.2, "P(CH3)3(g)": 3.2, "CpH(g)": 0.046}, "left_after_its_purge": {"(Cp)*": 3.1}}, {"dose": "HCOOH", "gases_given_off_less_taken_up": {"HCOOH(g)": -4000, "CO2(g)": 4000, "H2(g)": 4000, "CpH(g)": 3.1, "CO(g)": 0.008, "H2O(g)": 0.008}, "left_after_its_purge": {}}]}, "simulated_window_up_to_400_°C": {"rev-vdW-DF2": "150 to 400 °C", "r²SCAN+rVV10": "50 to 400 °C", "optB88-vdW": "125 to 400 °C", "RPBE": "none", "agreement": "The functionals disagree on whether there is one.", "rev-vdW-DF2, if every adsorbate crowds every other": "250 to 400 °C", "what the precursor's own deposition leaves of each window if its carbon can also become graphite with no barrier": {"rev-vdW-DF2": "150 to 400 °C", "r²SCAN+rVV10": "50 to 400 °C", "optB88-vdW": "125 to 400 °C"}, "caveat": "Within rev-vdW-DF2's window, a long dose of the precursor by itself favours solid C. It might go on decomposing on that solid, which the model can't show, so a real window may end far lower.", "solids_within_a_cycle": "At 275 °C rev-vdW-DF2 favours solid C after Cu(P(CH3)3)Cp, by 1.31 eV an atom. The model keeps such atoms on top, for another dose to remove, so a real film may be less pure, or that solid."}}